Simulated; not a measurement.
{"series": "Splitting the dimer of MI4, in the gas", "what_changes": "the central atom, M", "about": "These values are gathered from the members' own records, and the series may have further members that aren't given here. A pair of members is compared in the methods that have both. The methods disagree on it if two put it in opposite orders, each by more than any stated margin, and it's otherwise too close to tell if one is within that margin. Signs are counted likewise. A percentage is null where the mean size is within the margin. Agreement between methods doesn't show that they're right.", "quantities": [{"quantity": "the reaction's enthalpy at 298 K, in kJ/mol", "methods_and_checks": ["Single points, in Gaussian bases, on PBE0-D3(BJ) structures, with shared vibrational and spin–orbit terms. CCSD(T) is in a triple-zeta basis, with MP2's correction to quadruple zeta. A member may never have been made. The check that follows covers only the members that are marked as within it. On 20 measured enthalpies of splitting dimers (halides of Li, Na, K, Al, Ga, In, Sn and Fe, and Al2Me6), ωB97M-V is off by a mean of 5 kJ/mol (3.1%), and passes the marks that were set beforehand."], "members": [{"member": "TiI4", "note": "The lowest dimer found is a loose pair, with no bonded bridge.", "ωB97M-V": 20.8, "PBE0-D3(BJ)": 25.8, "r²SCAN-D4": 11.9, "ωB97M(2)": 21.9, "CCSD(T)": 24.2}, {"member": "ZrI4", "note": "The dimer is bridged by 3 I.", "ωB97M-V": 45.1, "PBE0-D3(BJ)": 49.1, "r²SCAN-D4": 14.1, "ωB97M(2)": 47.6, "CCSD(T)": 43.0}, {"member": "HfI4", "note": "The dimer is bridged by 3 I.", "ωB97M-V": 36.2, "PBE0-D3(BJ)": 39.2, "r²SCAN-D4": 2.6, "ωB97M(2)": 40.6, "CCSD(T)": 31.9}, {"member": "VI4", "note": "The lowest dimer found is a loose pair, with no bonded bridge. In ωB97M-V the broken-symmetry singlet (a mixture of spins, with ⟨S²⟩ = 1.10 in ωB97M-V) of [VI4]2 is only 0 kJ/mol higher, which is too little to be sure of its spin.", "ωB97M-V": 21.3, "PBE0-D3(BJ)": 26.7, "r²SCAN-D4": 15.0, "ωB97M(2)": 24.7}, {"member": "MoI4", "note": "The dimer is bridged by 2 I. In ωB97M-V the broken-symmetry singlet (a mixture of spins, with ⟨S²⟩ = 2.06 in ωB97M-V) of [MoI4]2 is only 1 kJ/mol higher, which is too little to be sure of its spin.", "ωB97M-V": 50.6, "PBE0-D3(BJ)": 59.2, "r²SCAN-D4": 23.8, "ωB97M(2)": 62.6}, {"member": "SnI4", "note": "It's within the check. The lowest dimer found is a loose pair, with no bonded bridge.", "ωB97M-V": 21.7, "PBE0-D3(BJ)": 24.0, "r²SCAN-D4": 11.7, "ωB97M(2)": 19.7, "CCSD(T)": 20.9}], "agreement": {"margin": 4.0, "all methods": {"on_each_member's_sign": {"agree": 5, "disagree": 0, "too_close_to_tell": 1}, "on_each_pair's_order": {"agree": 6, "disagree": 3, "too_close_to_tell": 6}}, "PBE0-D3(BJ) against ωB97M-V": {"on_each_member's_sign": {"agree": 6, "disagree": 0}, "on_each_pair's_order": {"agree": 12, "disagree": 0, "too_close_to_tell": 3}, "mean_difference": 4.72, "mean_absolute_difference_as_percent_of_the_mean_size": 14.5, "mean_absolute_difference_in_changes_between_members_as_percent_of_their_mean_size": 16.9}, "r²SCAN-D4 against ωB97M-V": {"on_each_member's_sign": {"agree": 5, "disagree": 0, "too_close_to_tell": 1}, "on_each_pair's_order": {"agree": 6, "disagree": 3, "too_close_to_tell": 6}, "mean_difference": -19.4, "mean_absolute_difference_as_percent_of_the_mean_size": 59.6, "mean_absolute_difference_in_changes_between_members_as_percent_of_their_mean_size": 93.5}, "ωB97M(2) against ωB97M-V": {"on_each_member's_sign": {"agree": 6, "disagree": 0}, "on_each_pair's_order": {"agree": 12, "disagree": 0, "too_close_to_tell": 3}, "mean_difference": 3.57, "mean_absolute_difference_as_percent_of_the_mean_size": 13.0, "mean_absolute_difference_in_changes_between_members_as_percent_of_their_mean_size": 34.4}, "CCSD(T) against ωB97M-V": {"on_each_member's_sign": {"agree": 4, "disagree": 0}, "on_each_pair's_order": {"agree": 5, "disagree": 0, "too_close_to_tell": 1}, "mean_difference": -0.95, "mean_absolute_difference_as_percent_of_the_mean_size": 8.6, "mean_absolute_difference_in_changes_between_members_as_percent_of_their_mean_size": 27.9}}}]}